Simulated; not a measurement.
{"formula": "Tl2MnFeCl6", "space_group": "C2/m", "property": "magnetic ordering temperature, exchange couplings and magnons", "method": {"name": "r²SCAN+U+rVV10 (U = 1.7 eV on Mn and 2.5 eV on Fe) fit to collinear orders' energies, with a classical Monte Carlo", "program": "The DFT code and UppASD 6.0.2", "known_error": "On oxides and fluorides with a U it was mostly too low, and came within a quarter of the measured ordering temperature for 7 of 9 in our first test but only 1 of 11 in a second, where it gave 0.1 to 2 times the measured one, and it was far too high for a ferromagnetic iodide."}, "notes": ["The couplings are from the energies of collinear orders, with the relaxed crystal held. 21 runs were made, in cells of up to 20 atoms. The k-meshes have 24 to 48 points.", "In a ferrimagnet the Curie–Weiss temperature describes only the susceptibility far above the transition, and says little about the transition itself.", "The Curie–Weiss temperature is much rougher than an ordering temperature, and can have the wrong sign where couplings compete.", "A coupling's neighbours are the number of such pairs that an atom of its first site has, on average.", "With a U the couplings and magnons may still be too strong. Classical spins order too low, which can hide that in the temperature.", "The values leave out spin–orbit coupling.", "The remaining notes are on the crystal's structure and ground state.", "In our tests on five chlorides and bromides, the gap in r²SCAN with a U was up to 1.5 eV too narrow.", "r²SCAN+U+rVV10 can choose the wrong magnetic order, or give one to a crystal that really has none.", "With a U, an order of the d orbitals can distort a crystal far more than it really does."], "values": {"curie_temperature_K": 132, "mean_field_temperature_K": 191, "curie_weiss_temperature_K": -220, "model_keeps_the_order": true, "magnon_bandwidth_meV": 25, "spin_wave_stiffness_meV_Å2": 685, "exchange_stiffness_pJ_per_m": 1.1, "mean_spins_with_what_they_induce_μB": {"Mn": 5.0, "Fe": 4.0}, "chief_couplings": [{"pair": "Mn–Fe", "distance_Å": 4.87, "neighbours": 2, "spins": "opposed", "J_meV": -10.8}, {"pair": "Mn–Fe", "distance_Å": 4.92, "neighbours": 2, "spins": "opposed", "J_meV": -7.8}, {"pair": "Mn–Fe", "distance_Å": 5.05, "neighbours": 2, "spins": "opposed", "J_meV": -8.3}, {"pair": "Mn–Mn", "distance_Å": 6.91, "neighbours": 2, "spins": "parallel", "J_meV": -0.6}, {"pair": "Mn–Mn", "distance_Å": 7.02, "neighbours": 4, "spins": "parallel", "J_meV": -0.29}, {"pair": "Mn–Mn", "distance_Å": 7.05, "neighbours": 4, "spins": "parallel", "J_meV": -0.39}, {"pair": "Fe–Fe", "distance_Å": 6.91, "neighbours": 2, "spins": "parallel", "J_meV": -0.9}, {"pair": "Fe–Fe", "distance_Å": 7.02, "neighbours": 4, "spins": "parallel", "J_meV": -0.44}, {"pair": "Fe–Fe", "distance_Å": 7.05, "neighbours": 4, "spins": "parallel", "J_meV": -0.3}]}, "structure": {"cell": {"a": 9.741, "b": 10.1, "c": 6.909, "beta": 134.64}, "sites": [["Tl", "4g", 0, 0.2482, 0], ["Mn", "2c", 0, 0, 0.5], ["Fe", "2d", 0, 0.5, 0.5], ["Cl", "4h", 0, 0.2502, 0.5], ["Cl", "4i", 0.2111, 0, 0.0009], ["Cl", "4i", 0.2945, 0, 0.5789]], "relaxed_in": "r²SCAN+U+rVV10 (U = 1.7 eV on Mn and 2.5 eV on Fe)", "starting_structure": "a calculated one from the Alexandria database"}, "ground_state": {"method": "r²SCAN+U+rVV10", "program": "dft", "energy_above_hull_meV_per_atom": 16, "magnetic_order": "ferrimagnetic"}, "notes_on_the_results": {"notes": ["They are fitted to E = −Σ J e·e over pairs of unit vectors, so a positive J favours parallel spins. There are 12 couplings, out to 8.6 Å, which take in those of longer bonds. Of the couplings, 3 are too small to tell from none, and taken as none. The fit misses the energies by 0.16 meV per spin, where those energies span 54 meV per spin.", "All of one atom's couplings add up to: Mn +49.8, Fe +49.0 meV. In such a sum each counts as positive where it favours this order. In the model, parallel spins lie 54 meV per spin above this order, with the structure held.", "In the model this order is stable against every small turn, so no spiral, canting or other order lies lower.", "The magnons are from linear spin-wave theory without anisotropy. Their stiffness is the geometric mean of three principal values that run from 570 to 850 meV Å².", "With the same couplings, quantum spins that all had one S would have mean-field and Curie–Weiss temperatures (S + 1)/S times as large as these classical ones. But the model's moments differ in size, and if the real spins do too, no such factor holds.", "The remaining notes are on the crystal's structure and ground state.", "The crystal's relaxation began in space group R-3 with 10 atoms in the primitive cell, and didn't keep that symmetry."]}, "run_times": {"this_property": ["r²SCAN+U+rVV10 single point, 21 runs (spin-polarised): from 7 s (10 atoms, 48 k-points) to 42 s (20 atoms, 24 k-points) on 16 vCPUs, summing to 8.5 min.", "UppASD, classical Heisenberg Monte Carlo temperature scan with the model's ground state and spin waves (2 spins and 16 couplings per cell, supercells of some thousands of spins): 21 s on 16 vCPUs (AMD EPYC).", "Together these used 2.4 vCPU-hours."]}}